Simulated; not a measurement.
{"formula": "Ca2ScZn3", "space_group": "Cmmm", "property": "plasma frequency and Fermi velocity", "method": {"name": "r²SCAN", "program": "The DFT code and BoltzTraP2 26.3.1", "known_error": "In our tests on 28 metals, its plasma frequencies missed the measured ones by 13% in the median and were mostly too high, most of all in the magnets Fe and FeSn, at 1.7 and 2.6 times the measured."}, "notes": ["BoltzTraP2 interpolated the bands from 6538 irreducible k-points. The sums over the Fermi surface are at 300 K, without spin–orbit coupling. The plasma frequency is Drude's, unscreened. All electrons are taken to have one mean free path λ, which isn't calculated. Correlations that make electrons heavier are left out."], "structure": {"cell": {"a": 4.989, "b": 15.065, "c": 7.059}, "sites": [["Ca", "2a", 0, 0, 0], ["Ca", "2d", 0, 0, 0.5], ["Ca", "4i", 0, 0.3351, 0], ["Sc", "4j", 0, 0.3338, 0.5], ["Zn", "4l", 0, 0.5, 0.2752], ["Zn", "8n", 0, 0.1747, 0.2876]], "relaxed_in": "r²SCAN", "starting_structure": "a calculated one from the Alexandria database"}, "values": {"plasma_frequency_eV": 4.07, "rms_fermi_velocity_1e5_m_per_s": 5.04, "resistivity_times_mean_free_path_1e-16_ohm_m2": 16.0, "lowest_plasma_frequency_eV": 3.31, "highest_plasma_frequency_eV": 4.48, "resistivity_times_mean_free_path_along_best_axis_1e-16_ohm_m2": 14.1, "resistivity_times_mean_free_path_along_worst_axis_1e-16_ohm_m2": 21.4}, "ground_state": {"method": "r²SCAN", "program": "dft", "energy_above_hull_meV_per_atom": 33, "magnetic_order": "none"}, "notes_on_the_results": {"notes": ["The plasma frequency is 4.48 eV along b, 4.33 along a and 3.31 along c, with a root mean square of 4.07. On their own k-mesh, these sums have 0.55 states per eV and atom at the Fermi level.", "The resistivity times λ is 14.1 × 10⁻¹⁶ Ω m² along b, 14.2 along a and 21.4 along c, with a harmonic mean of 16.0."]}, "run_times": {"this_property": ["r²SCAN single point with band energies, 13 runs (12 atoms, 162 k-points): from 11 s (bands at 70 k-points) to 91 s (bands at 2,358 k-points) on 16 vCPUs (AMD EPYC), summing to 7.9 min.", "BoltzTraP2, band interpolation and Boltzmann transport, 5 runs (12 atoms, 7 bands): from 4 s (70 irreducible k-points) to 33 s (2,358 irreducible k-points) on 4 vCPUs (AMD EPYC), summing to 52 s.", "BoltzTraP2, band interpolation and Boltzmann transport (12 atoms, 7 bands, 6,538 irreducible k-points): 2.5 min on 32 vCPUs (AMD EPYC).", "Together these used 3.5 vCPU-hours."]}}